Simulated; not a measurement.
{"formula": "YBO2Se", "space_group": "Cmc2_1", "property": "point defect", "of": {"defect": "Se on B's site"}, "method": {"name": "r²SCAN supercell at one k-point, searched from several starting structures in PBEsol, corrected for its size, and set against HSE06's band edges", "program": "VASP 6.6.1, with our DFT code for the band edges and the permittivity, and pydefect 0.10.1 for the correction", "known_error": "This sort of defect wasn't checked systematically, but donors' levels deeper than 0.1 eV were 0.4 eV from measured ones on average, and anion vacancies' 0.6 eV, and localised holes were up to 0.8 eV too deep; formation energies were 0.5 eV off for Schottky and Frenkel pairs, nearly all in halides, and a like calculation of neutral oxygen vacancies was 0.8 eV off."}, "notes": ["Charges from +3 to −3 were calculated, in a supercell of 50 atoms whose images lie 9.7 Å apart. There, at one mean-value k-point, away from Γ, VASP relaxed 27 defect structures with PBEsol, and then, with r²SCAN, the best at each charge that the defect held. A relaxation stops, often at its first step in the second functional, once it is predicted to gain under 4 meV more in the first or 8 meV in the second, and that gain is counted. One that runs out of steps may have up to 50 meV left. The size correction (after Kumagai and Oba) uses a static permittivity of 6.2 to 11.4 by axis.", "O₂ is taken as no richer than at 1000 K and 1 bar, and all else is at 0 K.", "The remaining notes are on the crystal's structure and ground state.", "The gap in r²SCAN is typically 20 to 30% too narrow, by our tests."], "caution": "Some of these results are doubtful; see the notes after them.", "structure": {"cell": {"a": 5.635, "b": 16.49, "c": 4.18}, "sites": [["Y", "4a", 0, 0.1805, 0], ["B", "4a", 0, 0.0403, 0.4118], ["O", "4a", 0, 0.0315, 0.0808], ["O", "4a", 0, 0.116, 0.5155], ["Se", "4a", 0, 0.31, 0.5076]], "relaxed_in": "r²SCAN", "starting_structure": "a calculated one from the Open Quantum Materials Database"}, "values": {"host_band_gap_eV": 3.28, "stable_charges": [1, 0, -1, -3], "transition_levels": [{"charges": "+1/0", "above_valence_band_eV": null, "below_conduction_band_eV": null}, {"charges": "0/-1", "above_valence_band_eV": 1.28, "below_conduction_band_eV": 2.0, "kind": "hole localised at the defect"}, {"charges": "-1/-3", "above_valence_band_eV": 2.33, "below_conduction_band_eV": 0.96}], "formation_energy_with_fermi_level_at_valence_band_top_eV": {"+1": 3.98, "0": 4.04, "-1": 5.32, "-2": 8.13, "-3": 9.97}, "formation_energy_with_fermi_level_in_mid_gap_eV": 3.68, "growth_for_these_energies": {"favours_the_defect": "most", "chemical_potentials_from_elements_at_0_K_eV": {"Se": 0.0, "B": -1.44}, "in_equilibrium_with": ["elemental Se", "solid Y₂Se₃ from the Materials Project", "solid YBO₃ from the Materials Project"]}, "opposite_growth": {"chemical_potentials_from_elements_at_0_K_eV": {"Se": -0.83, "B": -0.19}, "in_equilibrium_with": ["solid Y₂Se₃ from the Materials Project", "solid YBO₃ from the Materials Project", "solid B₆O from the Materials Project"], "adds_to_formation_energy_eV": 2.08}, "unpaired_electrons": {"+1": 0, "0": 1, "-1": 0, "-3": 0}, "capture_of_a_carrier": {"charge_before": -3, "captures": "hole", "zero_phonon_line_eV": 1.84, "relaxation_energy_eV": 0.84, "mean_phonon_energy_meV": 16, "huang_rhys_factor": 53.6, "classical_barrier_to_nonradiative_capture_eV": 0.3, "emission_peak_if_radiative_eV": 1.0, "emission_width_at_300_K_eV": 0.5}}, "ground_state": {"method": "r²SCAN", "program": "our DFT code", "energy_above_hull_meV_per_atom": 0, "magnetic_order": "none"}, "notes_on_the_results": {"notes": ["Aligned by the mean electrostatic potential, HSE06's valence-band top lies 0.30 eV below r²SCAN's, and its conduction-band bottom 0.21 eV above r²SCAN's, whose gap is 2.78 eV with the supercell's settings. Unless it is said below, a deep level stays put while those edges move, so its depth changes by that edge's shift.", "The level (+1/0) isn't settled, since if the localised hole comes out too deep, it comes out too near the valence band. The crossing (+1/−1) doesn't depend on that, and lies 0.67 eV above the valence-band top. At the level (0/−1) the hole is localised on a single Se (one with 2 O neighbours). Its energy is taken from the orbital that it empties, in the distorted cell with that orbital filled, since r²SCAN would spread it out, and moves with the valence-band top from r²SCAN to HSE06. The level (−1/−3) takes more than one electron at once (negative U), and there the charge −2 lies 0.49 eV higher.", "At a charge of +1, it has 3 O at 1.68 to 1.87 Å, where B had 3 O at 1.32 to 1.39 Å, and lies 1.5 Å off the site, and one O atom has moved 0.8 Å off its site. At a charge of −1, it has 2 O at 1.77 to 1.93 Å, where B had 3 O at 1.32 to 1.39 Å (of which 1 O is now 3.05 Å away), and lies 1.8 Å off the site, and 2 O atoms have moved 0.8 to 0.9 Å off their sites. At a charge of −3, it has 1 Se at 2.42 Å and 1 Y at 2.89 Å, where B had 3 O at 1.32 to 1.39 Å (of which 3 O are now 3.34 to 4.23 Å away), and lies 3.4 Å off the site, and one Se atom has moved 1.4 Å off its site. At a charge of 0 the defect has the localised hole. 60% of its orbital is on one Se, with 18% in all on two O nearby. The Se's 2 bonds to O, of 1.77 to 1.93 Å, shorten by between 0.08 and 0.12 Å. The angle between those two bonds opens from 93° to 102°. Farther out, one O at 3.05 Å moves most, by 0.77 Å.", "At a charge of −3 the defect can capture a hole from the valence-band top, which frees 1.84 eV. The atoms then move, by 5.2 amu^½ Å in mass-weighted distance, and give 0.84 eV to phonons, so the emission peaks at 1.00 eV. Of that relaxation, 0.30 eV is the correction for the cell's size, mostly for the ions' polarisation beyond it. The motion and its forces are only those within the cell. By the forces that set off that motion, the phonons' mean energy is 16 meV, and so the Huang–Rhys factor is 54. That makes the band 0.27 eV wide at half its height in the cold, and 0.50 eV at 300 K. The two states' parabolas cross 0.30 eV up, which is the classical barrier to capture without light. Any error in HSE06's gap passes into these energies. This capture is at the level (−2/−3), 1.84 eV above the valence-band top and 1.44 eV below the conduction-band bottom. That isn't among the levels above, since the state at a charge of −2 misses being stable by 0.49 eV where it comes nearest. In that state, with one unpaired electron and 91% of the atoms' spin on one O and one Se, it has 1 Se at 2.42 Å and 1 Y at 2.87 Å, where B had 3 O at 1.32 to 1.39 Å (of which 3 O are now 3.23 to 4.07 Å away), and lies 3.5 Å off the site, and one Se atom has moved 1.4 Å off its site. Stiff modes rule the phonons' mean energy, so the Huang–Rhys factor is a lower bound. In our tests in GaN, this method's emission peaks were 0.15 to 0.9 eV too low.", "At a charge of −3 at least one starting structure didn't settle, or rearranged the whole cell, and is left out.", "These numbers aren't settled, and are only for information. Counted from the valence-band top, the runs put the level (+1/0) at 0.06 eV.", "The size correction reaches 1.8 eV, so the energy at a charge of −3 is less sure. At a charge of −3 it has moved so far that it is really an interstitial beside a vacancy. Only the nearest neighbours are listed, so longer bonds may be left out. HSE06 often makes so wide a gap too narrow, by a few tenths of an eV or, in the widest, by over 2 eV, so levels may lie further from one edge or both than is given, and one just inside the true gap may be missed. The edges' error also passes into the formation energies of charged states, and of those with a shallow or localised carrier."]}, "run_times": {"this_property": ["Our DFT code, r²SCAN single point (10 atoms, 48 k-points): 8 s on 4 vCPUs (AMD EPYC).", "Our DFT code, HSE06 single point with band energies (10 atoms, 48 k-points, bands at 2 k-points): 8.1 min on 16 vCPUs (AMD EPYC).", "Our DFT code, r²SCAN single point with band energies (10 atoms, 105 k-points, bands at 4 k-points): 11 s on 4 vCPUs (AMD EPYC).", "Our DFT code, r²SCAN DFPT Γ-point phonons, permittivity and Born charges with their ground state (10 atoms, 48 k-points, further k-points of its own for the field's response): 30 s on 16 vCPUs (AMD EPYC).", "pydefect, finite-size charge corrections, 49 runs: 2 to 6 s each on 4 vCPUs, summing to 2.1 min.", "Its runs, timed or not, include those on the perfect crystal, and any on an element, but not those behind its hull of competing phases."]}}